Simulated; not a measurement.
{"formula": "BaIrV2O8", "space_group": "P-3", "property": "relaxed structure and formation energy", "method": {"name": "r²SCAN", "program": "Our DFT code, and our DFT code for spin–orbit coupling, in r²SCAN's locally collinear form", "known_error": "On oxides and halides in our tests, it missed measured formation enthalpies by 0.07 eV per atom and volumes by 1% on average. Its competing phases and elements may have used any of our builds. Put on one zero, their energies agreed within 0.13 meV per atom in nine of ten, but about one magnetic run in fifty ended in another state."}, "notes": ["A learned potential took the relaxation's first steps, and DFT finished it. No distortion of lower symmetry was looked for, except any that an order of spins or orbitals brings, so the crystal may be unstable against one.", "The values with spin–orbit coupling rest on a further run, with no atom moved and the spins started along c. All the others leave it out. In our tests on six compounds, our DFT code and VASP differed by 0.01 eV per atom on average in the coupling's effect on the formation energy.", "The hull is built from a list of measured and predicted phases of these elements, in the same method. Most of those were relaxed by a learned potential and then loosely by DFT, which in a few left the potential's cell as it was.", "In our tests the cohesive energies of 22 transition metals missed by 0.4 eV per atom on average, and a compound carries its elements' errors in proportion.", "A label such as O1 counts that element's sites, in the structure's order.", "The formation energy is relative to bcc Ba, fcc Ir, bcc V and O₂ molecules.", "Our list of phases has no other structure of this formula, so none was compared.", "Its gap is called direct or indirect in the zone of the magnetic cell, which is twice as large as the crystal's primitive cell and folds its bands.", "Its two gaps alone don't show whether spin–orbit coupling has inverted the bands.", "The magnetic orders were compared without spin–orbit coupling, which is strong on Ir, and can change which is lowest.", "r²SCAN can choose the wrong magnetic order, or give one to a crystal that really has none."], "caution": "Some of these results are doubtful; see the notes after them.", "structure": {"cell": {"a": 5.269, "c": 7.353}, "sites": [["Ba", "1a", 0, 0, 0], ["Ir", "1b", 0, 0, 0.5], ["V", "2d", "1/3", "2/3", 0.2706], ["O", "2d", "1/3", "2/3", 0.0459], ["O", "6g", 0.0616, 0.3189, 0.3352]], "relaxed_in": "r²SCAN", "before_relaxation": {"source": "a calculated one from the Alexandria database", "space_group": "P-3", "cell": {"a": 5.51, "c": 7.357}, "sites": [["Ba", "1a", 0, 0, 0], ["Ir", "1b", 0, 0, 0.5], ["V", "2d", "1/3", "2/3", 0.2663], ["O", "2d", "1/3", "2/3", 0.0369], ["O", "6g", 0.102, 0.319, 0.3346]]}}, "values": {"formation_energy_eV_per_atom": -2.311, "energy_above_hull_meV_per_atom": 59, "cohesive_energy_eV_per_atom": 5.75, "band_gap_eV": 0.18, "gap_is_direct": true, "least_direct_gap_eV": 0.18, "density_g_per_cm3": 5.26, "volume_Å3_per_atom": 14.73, "magnetic_order": "antiferromagnetic", "kind_of_order_is_decided_in_this_method": false, "net_moment_μB_per_formula_unit": 0.0, "formation_energy_with_spin_orbit_eV_per_atom": -2.332, "band_gap_with_spin_orbit_eV": 0.44, "dimensions_of_bonding": 3, "is_polar": false, "nearest_neighbours_Å": {"V–O": 1.65, "Ir–O": 1.96, "Ba–O": 2.91}, "neighbours": {"Ba": "12 O (6 at 2.91 and 6 at 3.06 Å) [distorted BaO₁₂ cuboctahedron]", "Ir": "6 O at 1.96 Å [IrO₆ octahedron, angles 86 to 94°]", "V": "4 O (1 at 1.65 and 3 at 1.73 Å) [VO₄ tetrahedron, angles 106 to 113°]", "O1": "1 V at 1.65 Å and 3 Ba at 3.06 Å", "O2": "1 V at 1.73 Å, 1 Ir at 1.96 Å (V–O–Ir 140°) and 1 Ba at 2.91 Å"}, "shortest_distances_of_other_pairs_Å": {"Ir–V": 3.48, "Ba–V": 3.63, "Ba–Ir": 3.68}, "lowest_mixture_of_other_formulas": [{"formula": "BaV2O6", "space_group": "C222", "share_of_atoms": 0.75, "formation_energy_eV_per_atom": -2.843, "structure_is_from": "the Materials Project"}, {"formula": "IrO2", "space_group": "P4_2/mnm", "share_of_atoms": 0.25, "formation_energy_eV_per_atom": -0.949, "structure_is_from": "the Materials Project"}], "energy_above_that_mixture_meV_per_atom": 59}, "notes_on_the_results": {"notes": ["Through its 12 O, Ba shares faces with 2 Ir, and edges with 6 Ba and 6 V. Through its 6 O, Ir shares faces with 2 Ba, and corners with 6 V. Through its 4 O, V shares edges with 3 Ba, and corners with 3 Ir.", "The magnetic order is undecided, since the lowest states are too close to rank with confidence.", "Without a U, the gap in r²SCAN of a compound with moments on an open d shell can be several times too narrow.", "Spin–orbit coupling takes its largest spin moment from 0.46 to 0.03 μB.", "The two runs' gaps are 0.44 eV with the coupling and 0.19 eV without it. The gap with the coupling is given as it stands, so its difference from the ground state's own gap includes the change of PAW data.", "With spin–orbit coupling, Ir's spin density can point many ways within each atom, and r²SCAN has no unique form for that. The run with it takes the locally collinear form, which follows the spin's direction at each point. The gap and Ir's spin can depend strongly on that choice, and on the code. The projected form, which is our DFT code's default and takes only the spin along one axis, tends to give narrower gaps, and the multicollinear form wider ones. None is known to be the most accurate. We haven't tested this form's energies or densities of states against another code."]}, "run_times": {"relaxation_and_ground_state": ["The learned potential PET-OMat, first guess at the structure, which DFT may not use (12 atoms): 15 s on 4 vCPUs (AMD EPYC).", "Our DFT code, r²SCAN single point, 4 runs (12 atoms): from 10 s (150 k-points, light settings) to 19 s (144 k-points, spin-polarised, light settings) on 4 vCPUs (AMD EPYC), summing to 60 s.", "Our DFT code, r²SCAN single point, 6 runs (spin-polarised): from 11 s (12 atoms, 192 k-points) to 57 s (48 atoms, 36 k-points, light settings) on 16 vCPUs, summing to 2.5 min.", "Our DFT code, r²SCAN relaxation (12 atoms, 192 k-points, spin-polarised, 12 steps): 34 s on 16 vCPUs (Intel Xeon).", "Our DFT code, r²SCAN single point with band energies, 2 runs (24 atoms, 96 k-points, spin-polarised): 17 s (bands at 22 k-points) and 26 s (bands at 71 k-points) on 16 vCPUs (AMD EPYC).", "Our DFT code, r²SCAN single point with band energies (24 atoms, 50 k-points, bands at 11 k-points, spin-polarised): 12 s on 16 vCPUs (Intel Xeon).", "Our DFT code, r²SCAN+SOC single point with band energies (24 atoms, 50 k-points, bands at 11 k-points, with a search for the band edges over many further k-points): 2.1 min on 16 vCPUs (Intel Xeon).", "Together these used 1.7 vCPU-hours."]}}